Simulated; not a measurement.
{"formula": "V2IrPd3", "space_group": "Pmm2", "property": "magnetic ground state among collinear orders", "method": {"name": "r²SCAN", "program": "dft", "known_error": "On metals of V to Ni other than oxides and halides in our tests, it told rightly whether a magnet has a net moment or is an antiferromagnet in 82 of 96, made strong magnets' net moments 14% too large on average, and gave moments to 13 of 22 that have no magnetic order. Its competing phases and elements may have used any of our builds. Put on one zero, their energies agreed within 0.13 meV per atom in nine of ten, but about one magnetic run in fifty ended in another state."}, "notes": ["The moments are spins alone, and a site's is that within a sphere whose radius is about 0.4 of its atom's shortest bond.", "A label such as V1 counts that element's sites, in the structure's order.", "The values with spin–orbit coupling rest on a further run, with no atom moved and the spins started along c. All the others leave it out.", "Plain r²SCAN's moments in the antiferromagnetic metals that we tested were about right where the measured ones are large, but 1 to 2 μB too high where those are about 2 μB or less. Plain r²SCAN also gives moments, small or large, to many metals that have no magnetic order."], "caution": "Some of these results are doubtful; see the notes after them.", "values": {"magnetic_order": "antiferromagnetic", "kind_of_order_is_decided_in_this_method": false, "net_moment_μB_per_formula_unit": 0.0, "site_moments_μB": {"V1": [1.38, -1.38], "V2": [0.61, -0.61], "Ir": [0.08, -0.08], "Pd1": [0.05, -0.05]}, "with_spin_orbit": {"sizes_of_spin_moments_μB": {"V": {"from": 0.58, "to": 1.37}}}, "without_it_on_the_same_k_points": {"sizes_of_spin_moments_μB": {"V": {"from": 0.59, "to": 1.37}}}, "list_of_orders": [{"order": "the ground state's order (spins opposed in all of the V1–V1 pairs at 2.76 Å, all at 3.69 Å, all of the V2–V2 pairs at 3.69 Å and half of the V1–V2 pairs at 4.66 Å)", "energy_meV_per_magnetic_atom": -26}, {"order": "spins opposed in all of the V1–V1 pairs at 2.76 Å, half at 3.69 Å, all of the V2–V2 pairs at 3.69 Å and half of the V1–V2 pairs at 4.66 Å", "energy_meV_per_magnetic_atom": -21}, {"order": "spins opposed in all of the V1–V1 pairs at 2.76 Å and all at 3.69 Å (1.3 μB on only half of the V)", "energy_meV_per_magnetic_atom": -20}, {"order": "spins opposed in none of the V1–V1 pairs at 2.76 Å, none at 3.69 Å, none of the V2–V2 pairs at 3.69 Å and all of the V1–V2 pairs at 4.66 Å (0.6 to 0.9 μB on V)", "energy_meV_per_magnetic_atom": 0}]}, "structure": {"cell": {"a": 2.746, "b": 3.722, "c": 8.362}, "sites": [["V", "1a", 0, 0, 0], ["V", "1d", 0.5, 0.5, 0.4842], ["Ir", "1a", 0, 0, 0.3398], ["Pd", "1a", 0, 0, 0.6622], ["Pd", "1d", 0.5, 0.5, 0.1596], ["Pd", "1d", 0.5, 0.5, 0.837]], "relaxed_in": "r²SCAN", "starting_structure": "a calculated one from the Open Quantum Materials Database"}, "ground_state": {"method": "r²SCAN", "program": "dft", "energy_above_hull_meV_per_atom": 78}, "notes_on_the_results": {"notes": ["By their coarse meshes of k-points, the list's energies can be several meV off.", "The magnetic order is undecided, since the lowest states are too close to rank with confidence. One of them has a net moment of 0.6 μB per formula unit, and the values are for another. Spins are opposed in all of the V1–V1 pairs at 2.75 Å and in none of the V2–V2 pairs at 2.75 Å.", "This is the lowest state found from 13 collinear starts. The list's distances and energies, per V, are from rougher runs with fewer k-points, on the structure relaxed from parallel spins. With the two compared states relaxed and with the full k-points, this state lies 28 meV per V below the state that parallel spins led to. Some spins of a parallel start turned over by themselves, so there is no relaxed parallel state to compare with. The list leaves out further states, from −17.8 up."]}}